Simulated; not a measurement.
{"formula": "CaMg3Ir", "space_group": "P2_1/m", "property": "relaxed structure and formation energy", "method": {"name": "r²SCAN", "program": "our DFT code", "known_error": "On alloys and other crystals with few anions or none in our tests, it missed measured formation enthalpies by 0.05 eV per atom and volumes by 1.5% on average. Its competing phases and elements may have used any of our builds. Put on one zero, their energies agreed within 0.13 meV per atom in nine of ten, but about one magnetic run in fifty ended in another state."}, "notes": ["A learned potential took the relaxation's first steps, and DFT finished it. No distortion of lower symmetry was looked for, except any that an order of spins or orbitals brings, so the crystal may be unstable against one.", "The values with spin–orbit coupling rest on a further run, with no atom moved. All the others leave it out. In our tests on six compounds, our DFT code and VASP differed by 0.01 eV per atom on average in the coupling's effect on the formation energy.", "The hull is built from a list of measured and predicted phases of these elements, in the same method. Most of those were relaxed by a learned potential and then loosely by DFT, which in a few left the potential's cell as it was.", "In our tests the cohesive energies of 22 transition metals missed by 0.4 eV per atom on average, and a compound carries its elements' errors in proportion.", "The states at the Fermi level are averaged over about 0.1 eV.", "A label such as Mg1 counts that element's sites, in the structure's order.", "The formation energy is relative to fcc Ca, hcp Mg and fcc Ir.", "Our list of phases has no other structure of this formula, so none was compared."], "values": {"formation_energy_eV_per_atom": -0.232, "energy_above_hull_meV_per_atom": 98, "cohesive_energy_eV_per_atom": 3.1, "band_gap_eV": 0.0, "states_at_fermi_level_per_eV_per_atom": 0.38, "unenhanced_sommerfeld_coefficient_mJ_per_K2_per_mol_of_atoms": 0.91, "density_g_per_cm3": 4.47, "volume_Å3_per_atom": 22.69, "magnetic_order": "none", "formation_energy_with_spin_orbit_eV_per_atom": -0.218, "band_gap_with_spin_orbit_eV": 0.0, "states_at_fermi_level_with_spin_orbit_per_eV_per_atom": 0.39, "dimensions_of_bonding": 3, "is_polar": false, "nearest_neighbours_Å": {"Mg–Ir": 2.61, "Ca–Ir": 2.95}, "neighbours": {"Ca": "4 Ir (2 at 2.95 and 2 at 3.29 Å), 10 Mg at 3.32 to 3.70 Å and 2 Ca at 3.60 Å", "Mg1": "1 Ir at 2.61 Å, 8 Mg at 3.10 to 3.57 Å and 4 Ca (2 at 3.51, 1 at 3.55 and 1 at 3.70 Å)", "Mg2": "2 Ir at 2.65 and 2.66 Å (79° apart), 6 Mg at 2.97 to 3.35 Å and 3 Ca (1 at 3.32, 1 at 3.35 and 1 at 3.50 Å)", "Ir": "5 Mg (1 at 2.61, 2 at 2.65 and 2 at 2.66 Å) and 4 Ca (2 at 2.95 and 2 at 3.29 Å)"}, "shortest_distances_of_other_pairs_Å": {"Ir–Ir": 3.37}, "lowest_mixture_of_other_formulas": [{"formula": "CaMg2Ir", "space_group": "Pnma", "share_of_atoms": 0.673, "formation_energy_eV_per_atom": -0.392, "structure_is_by_analogy": true}, {"formula": "Mg44Ir7", "space_group": "F-43m", "share_of_atoms": 0.232, "formation_energy_eV_per_atom": -0.228, "structure_is_from": "the Materials Project"}, {"formula": "CaMg2", "space_group": "P6_3/mmc", "share_of_atoms": 0.096, "formation_energy_eV_per_atom": -0.131, "structure_is_from": "the Materials Project"}], "energy_above_that_mixture_meV_per_atom": 98}, "structure": {"cell": {"a": 5.591, "b": 5.975, "c": 7.215, "beta": 109.77}, "sites": [["Ca", "2e", 0.0888, 0.25, 0.3998], ["Mg", "2e", 0.0245, 0.25, 0.8722], ["Mg", "4f", 0.4873, 0.0011, 0.2129], ["Ir", "2e", 0.6491, 0.25, 0.5378]], "relaxed_in": "r²SCAN", "before_relaxation": {"source": "a calculated one from the Alexandria database", "space_group": "P2_1/m", "cell": {"a": 5.643, "b": 5.981, "c": 7.26, "beta": 110.09}, "sites": [["Ca", "2e", 0.0896, 0.25, 0.3994], ["Mg", "2e", 0.031, 0.25, 0.8735], ["Mg", "4f", 0.4851, 0.0014, 0.2112], ["Ir", "2e", 0.6527, 0.25, 0.5388]]}}, "notes_on_the_results": {"notes": ["No lower state came from starting with parallel or opposed spins."]}, "run_times": {"relaxation_and_ground_state": ["The learned potential PET-MAD, first guess at the structure, which DFT may not use (10 atoms): 10 s on 4 vCPUs (Intel Xeon).", "Our DFT code, r²SCAN single point, 5 runs (10 atoms): from 13 s (144 k-points, light settings) to 21 s (48 k-points, spin-polarised) on 4 vCPUs (Intel Xeon), summing to 78 s.", "Our DFT code, r²SCAN single point, 8 runs: from 7 s to 17 s (both of those: 20 atoms, 72 k-points, spin-polarised, light settings) on 16 vCPUs, summing to 98 s.", "Our DFT code, r²SCAN relaxation (10 atoms, 160 k-points, 5 steps): 12 s on 16 vCPUs (AMD EPYC).", "Our DFT code, r²SCAN single point with band energies (10 atoms, 192 k-points, bands at 303 k-points): 36 s on 16 vCPUs (Intel Xeon).", "Our DFT code, r²SCAN single point with density of states (10 atoms, 90 k-points, 720-point k-mesh for the density of states): 6 s on 16 vCPUs (AMD EPYC).", "Our DFT code, r²SCAN+SOC single point with density of states (10 atoms, 90 k-points, 720-point k-mesh for the density of states): 21 s on 16 vCPUs (AMD EPYC).", "Together these used 52 vCPU-minutes."]}}